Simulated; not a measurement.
{"formula": "NaBa2Al2H11", "space_group": "I4/mmm", "property": "effective masses", "method": {"name": "r²SCAN without spin–orbit coupling or phonons, as the bare bands' conductivity masses, averaged over each edge's carriers at 300 K", "program": "The DFT code and BoltzTraP2 26.3.1", "known_error": "In our tests against HSE06 with spin–orbit coupling, r²SCAN's mean masses were 8% off for the electrons of 12 semiconductors and 13% off for the holes of nine, which were mostly too light."}, "notes": ["A carrier's mass is the harmonic mean over directions.", "The distance to the next band is the least at one k-point, among the states within 0.1 eV of the edge.", "Coordinates of k are in the reciprocal axes of the conventional cell.", "The remaining notes are on the crystal's structure and ground state.", "The gap in r²SCAN is typically 20 to 30% too narrow, by our tests."], "caution": "Some of these results are doubtful; see the notes after them.", "structure": {"cell": {"a": 5.581, "c": 14.243}, "sites": [["Na", "2a", 0, 0, 0], ["Ba", "4d", 0, 0.5, 0.25], ["Al", "4e", 0, 0, 0.3846], ["H", "2b", 0, 0, 0.5], ["H", "4e", 0, 0, 0.2588], ["H", "16m", 0.2212, 0.2212, 0.3774]], "relaxed_in": "r²SCAN", "starting_structure": "a calculated one, made by putting other elements into a structure from the Materials Project or the Crystallography Open Database and relaxing it with the learned potential PET-OMat"}, "values": {"electron_mass_mₑ": 0.58, "electron_masses_by_direction_mₑ": {"in the ab plane": 0.49, "along c": 0.94}, "electron_density_of_states_mass_mₑ": 1.2, "effective_density_of_conduction_states_at_300_K_per_cm3": 3.2e+19, "conduction_bottom_at": "zone-boundary point k = (0.5, 0.5, 0)", "distance_to_the_next_conduction_band_eV": 0.41, "hole_mass_mₑ": 0.98, "hole_masses_by_direction_mₑ": {"in the ab plane": 0.8, "along c": 1.8}, "hole_density_of_states_mass_mₑ": 1.0, "effective_density_of_valence_states_at_300_K_per_cm3": 2.5e+19, "valence_top_at": "Γ", "distance_to_the_next_valence_band_eV": 0.82}, "ground_state": {"method": "r²SCAN", "program": "dft", "energy_above_hull_meV_per_atom": 26, "magnetic_order": "none"}, "notes_on_the_results": {"notes": ["HSE06 puts the conduction bottom at Γ, so the electrons' masses may differ from these."]}, "run_times": {"this_property": ["r²SCAN single point with band energies, 2 runs (16 atoms, 75 k-points): 11 s (bands at 30 k-points) and 12 s (bands at 27 k-points) on 4 vCPUs (Intel Xeon).", "r²SCAN single point with band energies, 4 runs (16 atoms, 75 k-points): from 8 s (bands at 188 k-points) to 17 s (bands at 320 k-points) on 16 vCPUs, summing to 46 s.", "BoltzTraP2, band interpolation and Boltzmann transport (16 atoms, 3 bands, 325 irreducible k-points): 9 s on 4 vCPUs (AMD EPYC).", "Together these used 14 vCPU-minutes."]}}